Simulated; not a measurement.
{"series": "Wet etching by H₃PO₄, with 3 further water molecules: M(OH)₂(H₂O)–AsH₂", "what_changes": "the element M", "about": "These values are gathered from the members' own records, and the series may have further members that aren't given here. A pair of members is compared in the methods that have both. The methods disagree on it if two put it in opposite orders, each by more than any stated margin, and it's otherwise too close to tell if one is within that margin. Signs are counted likewise. A percentage is null where the mean size is within the margin. Agreement between methods doesn't show that they're right.", "quantities": [{"quantity": "the free-energy barrier at 25 °C, in kJ/mol, as the largest rise from the separate reactants, their complex or an intermediate", "methods_and_checks": ["Each cluster is a free molecule, whose name gives the bond that breaks after a dash, or as atoms 1 and 2 of its SMILES, and one step's rate isn't a film's etch rate. The functionals' values are def2-TZVPD single points by PySCF 2.15.1, in SMD water unless another continuum is named, on B3LYP-D4's structures, which a learned potential proposed, and with B3LYP-D4's vibrations. Any CCSD(T) is Psi4 1.11's DLPNO, with MP2's correction to the basis limit and ωB97M-V's solvation. The separate reactants are the cluster alone, and the etchant with its waters, each at 1 mol/L but for water, which is pure. Every method's barrier is along the path whose top is the lowest found by ωB97M-V, though it may start from a minimum beside that path, and every method's highest free energy is on that same path, which needn't be the lowest by the other methods. These calculations missed their check against measurements. ωB97M-V's barriers are 13 kJ/mol (17%) off on average for molecules in water, and order 49 of 53 clearly different pairs rightly, but its differences are about as far off as the measured ones are large. Against films' etch rates it's 27 kJ/mol (30%) off for Si, Ge and their compounds, and 44 (54%) too low for metals' oxides. It orders only 24 of 35 clear pairs of films rightly, and wrongly makes nitride faster than silica in dilute HF, and Ge slower than Si in H₂O₂.", "A metal starts with at most four neighbours here, fewer than it has in many solids, and so may react far more easily than its film. Its levels include its uptake of water, which is taken to be fast, so they aren't like for like with a nonmetal's. It can take up only the case's own few waters, which it shares with any second metal, so it may still have too few."], "members": [{"member": "Al(OH)₂(H₂O)–AsH₂", "note": "Binding first.", "ωB97M-V": 56.1, "PBE0-D3(BJ)": 38.8, "r²SCAN-D4": 38.7, "LC-ωPBE-D3(BJ)": 44.5, "ωB97M-V in C-PCM": 56.4}, {"member": "Ga(OH)₂(H₂O)–AsH₂", "note": "Binding first.", "ωB97M-V": 73.0, "PBE0-D3(BJ)": 61.7, "r²SCAN-D4": 58.8, "LC-ωPBE-D3(BJ)": 57.6, "ωB97M-V in C-PCM": 81.9}], "agreement": {"margin": 4.0, "all methods": {"on_each_member's_sign": {"agree": 2, "disagree": 0}, "on_each_pair's_order": {"agree": 1, "disagree": 0}}, "PBE0-D3(BJ) against ωB97M-V": {"on_each_member's_sign": {"agree": 2, "disagree": 0}, "on_each_pair's_order": {"agree": 1, "disagree": 0}, "mean_difference": -14.3, "mean_absolute_difference_as_percent_of_the_mean_size": 22.2, "mean_absolute_difference_in_changes_between_members_as_percent_of_their_mean_size": 35.5}, "r²SCAN-D4 against ωB97M-V": {"on_each_member's_sign": {"agree": 2, "disagree": 0}, "on_each_pair's_order": {"agree": 1, "disagree": 0}, "mean_difference": -15.8, "mean_absolute_difference_as_percent_of_the_mean_size": 24.5, "mean_absolute_difference_in_changes_between_members_as_percent_of_their_mean_size": 18.9}, "LC-ωPBE-D3(BJ) against ωB97M-V": {"on_each_member's_sign": {"agree": 2, "disagree": 0}, "on_each_pair's_order": {"agree": 1, "disagree": 0}, "mean_difference": -13.5, "mean_absolute_difference_as_percent_of_the_mean_size": 20.9, "mean_absolute_difference_in_changes_between_members_as_percent_of_their_mean_size": 22.5}, "ωB97M-V in C-PCM against ωB97M-V": {"on_each_member's_sign": {"agree": 2, "disagree": 0}, "on_each_pair's_order": {"agree": 1, "disagree": 0}, "mean_difference": 4.6, "mean_absolute_difference_as_percent_of_the_mean_size": 7.1, "mean_absolute_difference_in_changes_between_members_as_percent_of_their_mean_size": 50.9}}}, {"quantity": "the path's highest free energy above the separate reactants at 25 °C, in kJ/mol", "methods_and_checks": ["Each cluster is a free molecule, whose name gives the bond that breaks after a dash, or as atoms 1 and 2 of its SMILES, and one step's rate isn't a film's etch rate. The functionals' values are def2-TZVPD single points by PySCF 2.15.1, in SMD water unless another continuum is named, on B3LYP-D4's structures, which a learned potential proposed, and with B3LYP-D4's vibrations. Any CCSD(T) is Psi4 1.11's DLPNO, with MP2's correction to the basis limit and ωB97M-V's solvation. The separate reactants are the cluster alone, and the etchant with its waters, each at 1 mol/L but for water, which is pure. Every method's barrier is along the path whose top is the lowest found by ωB97M-V, though it may start from a minimum beside that path, and every method's highest free energy is on that same path, which needn't be the lowest by the other methods. These calculations missed their check against measurements. ωB97M-V's barriers are 13 kJ/mol (17%) off on average for molecules in water, and order 49 of 53 clearly different pairs rightly, but its differences are about as far off as the measured ones are large. Against films' etch rates it's 27 kJ/mol (30%) off for Si, Ge and their compounds, and 44 (54%) too low for metals' oxides. It orders only 24 of 35 clear pairs of films rightly, and wrongly makes nitride faster than silica in dilute HF, and Ge slower than Si in H₂O₂.", "A metal starts with at most four neighbours here, fewer than it has in many solids, and so may react far more easily than its film. Its levels include its uptake of water, which is taken to be fast, so they aren't like for like with a nonmetal's. It can take up only the case's own few waters, which it shares with any second metal, so it may still have too few."], "members": [{"member": "Al(OH)₂(H₂O)–AsH₂", "ωB97M-V": 10.5, "PBE0-D3(BJ)": 6.9, "r²SCAN-D4": 4.5, "LC-ωPBE-D3(BJ)": 7.9, "ωB97M-V in C-PCM": 16.6}, {"member": "Ga(OH)₂(H₂O)–AsH₂", "ωB97M-V": 37.5, "PBE0-D3(BJ)": 16.7, "r²SCAN-D4": 13.0, "LC-ωPBE-D3(BJ)": 20.7, "ωB97M-V in C-PCM": 36.2}], "agreement": {"margin": 4.0, "all methods": {"on_each_member's_sign": {"agree": 2, "disagree": 0}, "on_each_pair's_order": {"agree": 1, "disagree": 0}}, "PBE0-D3(BJ) against ωB97M-V": {"on_each_member's_sign": {"agree": 2, "disagree": 0}, "on_each_pair's_order": {"agree": 1, "disagree": 0}, "mean_difference": -12.2, "mean_absolute_difference_as_percent_of_the_mean_size": 50.8, "mean_absolute_difference_in_changes_between_members_as_percent_of_their_mean_size": 63.7}, "r²SCAN-D4 against ωB97M-V": {"on_each_member's_sign": {"agree": 2, "disagree": 0}, "on_each_pair's_order": {"agree": 1, "disagree": 0}, "mean_difference": -15.2, "mean_absolute_difference_as_percent_of_the_mean_size": 63.5, "mean_absolute_difference_in_changes_between_members_as_percent_of_their_mean_size": 68.5}, "LC-ωPBE-D3(BJ) against ωB97M-V": {"on_each_member's_sign": {"agree": 2, "disagree": 0}, "on_each_pair's_order": {"agree": 1, "disagree": 0}, "mean_difference": -9.7, "mean_absolute_difference_as_percent_of_the_mean_size": 40.4, "mean_absolute_difference_in_changes_between_members_as_percent_of_their_mean_size": 52.6}, "ωB97M-V in C-PCM against ωB97M-V": {"on_each_member's_sign": {"agree": 2, "disagree": 0}, "on_each_pair's_order": {"agree": 1, "disagree": 0}, "mean_difference": 2.4, "mean_absolute_difference_as_percent_of_the_mean_size": 15.4, "mean_absolute_difference_in_changes_between_members_as_percent_of_their_mean_size": 27.4}}}, {"quantity": "the free energy of the whole reaction with the neutral reagent, between separate molecules with no explicit water at 25 °C, in kJ/mol", "methods_and_checks": ["Each cluster is a free molecule, whose name gives the bond that breaks after a dash, or as atoms 1 and 2 of its SMILES, and one step's rate isn't a film's etch rate. The functionals' values are def2-TZVPD single points by PySCF 2.15.1, in SMD water unless another continuum is named, on B3LYP-D4's structures, which a learned potential proposed, and with B3LYP-D4's vibrations. Any CCSD(T) is Psi4 1.11's DLPNO, with MP2's correction to the basis limit and ωB97M-V's solvation. The separate reactants are the cluster alone, and the etchant with its waters, each at 1 mol/L but for water, which is pure.", "Against eight measured equilibria, ωB97M-V's net reactions are 28 kJ/mol (109%) too favourable for the four in which HF replaces a borate's OH, and 6 (47%) off on average for the rest."], "members": [{"member": "Al(OH)₂(H₂O)–AsH₂", "ωB97M-V": -123.5, "PBE0-D3(BJ)": -113.9, "r²SCAN-D4": -124.7, "LC-ωPBE-D3(BJ)": -118.6, "CCSD(T)": -123.7, "ωB97M-V in C-PCM": -127.7}, {"member": "Ga(OH)₂(H₂O)–AsH₂", "ωB97M-V": -39.3, "PBE0-D3(BJ)": -33.2, "r²SCAN-D4": -40.7, "LC-ωPBE-D3(BJ)": -42.1, "CCSD(T)": -36.9, "ωB97M-V in C-PCM": -44.6}], "agreement": {"margin": 4.0, "all methods": {"on_each_member's_sign": {"agree": 2, "disagree": 0}, "on_each_pair's_order": {"agree": 1, "disagree": 0}}, "PBE0-D3(BJ) against ωB97M-V": {"on_each_member's_sign": {"agree": 2, "disagree": 0}, "on_each_pair's_order": {"agree": 1, "disagree": 0}, "mean_difference": 7.85, "mean_absolute_difference_as_percent_of_the_mean_size": 9.6, "mean_absolute_difference_in_changes_between_members_as_percent_of_their_mean_size": 4.2}, "r²SCAN-D4 against ωB97M-V": {"on_each_member's_sign": {"agree": 2, "disagree": 0}, "on_each_pair's_order": {"agree": 1, "disagree": 0}, "mean_difference": -1.3, "mean_absolute_difference_as_percent_of_the_mean_size": 1.6, "mean_absolute_difference_in_changes_between_members_as_percent_of_their_mean_size": 0.2}, "LC-ωPBE-D3(BJ) against ωB97M-V": {"on_each_member's_sign": {"agree": 2, "disagree": 0}, "on_each_pair's_order": {"agree": 1, "disagree": 0}, "mean_difference": 1.05, "mean_absolute_difference_as_percent_of_the_mean_size": 4.7, "mean_absolute_difference_in_changes_between_members_as_percent_of_their_mean_size": 9.1}, "CCSD(T) against ωB97M-V": {"on_each_member's_sign": {"agree": 2, "disagree": 0}, "on_each_pair's_order": {"agree": 1, "disagree": 0}, "mean_difference": 1.1, "mean_absolute_difference_as_percent_of_the_mean_size": 1.6, "mean_absolute_difference_in_changes_between_members_as_percent_of_their_mean_size": 3.1}, "ωB97M-V in C-PCM against ωB97M-V": {"on_each_member's_sign": {"agree": 2, "disagree": 0}, "on_each_pair's_order": {"agree": 1, "disagree": 0}, "mean_difference": -4.75, "mean_absolute_difference_as_percent_of_the_mean_size": 5.8, "mean_absolute_difference_in_changes_between_members_as_percent_of_their_mean_size": 1.3}}}]}